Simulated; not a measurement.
{"series": "Mo adatoms on Al(111), with a solute in a quarter of its top layer", "what_changes": "the solute", "about": "These values are gathered from the members' own records, and the series may have further members that aren't given here. A pair of members is compared in the methods that have both. The methods disagree on it if two put it in opposite orders, each by more than any stated margin, and it's otherwise too close to tell if one is within that margin. Signs are counted likewise. A percentage is null where the mean size is within the margin. Agreement between methods doesn't show that they're right.", "quantities": [{"quantity": "barrier for hopping, in the easiest direction, in eV", "methods_and_checks": [{"for": ["none"], "about": "Plane-wave PAW in the DFT code. Sites and paths were searched on a learned potential that was corrected to each member's first method, and were converged in every semilocal one, while any hybrid's values are single points. A barrier for hopping is the highest saddle on the lowest route that was found from the adatom's lowest site to a copy of it, less that site's energy. On flat faces, mostly of metals, r²SCAN+rVV10's barriers have a median error of 26% against 87 measurements, which misses our mark of 20%."}, {"for": ["Mg", "Si", "Ti", "Cr", "Mn", "Ga", "Ge", "Zr", "Mo", "Ru", "Pd", "Ag", "In", "Sn", "Ta", "W", "Au", "Pb"], "about": "Plane-wave PAW in the DFT code. Sites and paths were searched on a learned potential that was corrected to each member's first method, and were converged in every semilocal one, while any hybrid's values are single points. A barrier for hopping is the highest saddle on the lowest route that was found from the adatom's lowest site to a copy of it, less that site's energy. On flat faces, mostly of metals, r²SCAN+rVV10's barriers have a median error of 26% against 87 measurements, which misses our mark of 20%. No strained, capped, alloyed or partly covered metal was among them."}], "members": [{"member": "none", "note": "Its own record lists a doubt.", "r²SCAN+rVV10": 0.107, "PBEsol": 0.196, "RPBE": 0.224}, {"member": "Mg", "note": "Its own record lists a doubt, and the adatom is only metastable on the surface. A rearranged structure has an adsorption energy of -5.73 eV in r²SCAN+rVV10.", "r²SCAN+rVV10": 0.611, "PBEsol": 0.64, "RPBE": 0.659}, {"member": "Si", "note": "Its own record lists a doubt, and the adatom is only metastable on the surface.", "r²SCAN+rVV10": 1.135, "PBEsol": 1.271, "RPBE": 1.485}, {"member": "Ti", "r²SCAN+rVV10": 0.385, "PBEsol": 0.989, "RPBE": 0.752}, {"member": "Cr", "note": "Its own record lists a doubt, and the adatom is only metastable on the surface. A rearranged structure has an adsorption energy of -6.00 eV in PBEsol.", "PBEsol": 2.748, "RPBE": 1.923}, {"member": "Mn", "note": "Its own record lists a doubt, and the adatom is only metastable on the surface. A rearranged structure has an adsorption energy of -6.63 eV in PBEsol.", "PBEsol": 2.982, "RPBE": 2.111}, {"member": "Ga", "note": "Its own record lists a doubt, and the adatom is only metastable on the surface. A rearranged structure has an adsorption energy of -3.02 eV in r²SCAN+rVV10.", "r²SCAN+rVV10": 0.143, "PBEsol": 0.442, "RPBE": 0.442}, {"member": "Ge", "note": "Its own record lists a doubt, and the adatom is only metastable on the surface. A rearranged structure has an adsorption energy of -5.82 eV in r²SCAN+rVV10.", "r²SCAN+rVV10": 0.323, "PBEsol": 0.432}, {"member": "Zr", "note": "Its own record lists a doubt, and the adatom is only metastable on the surface.", "r²SCAN+rVV10": 0.13, "RPBE": 0.162}, {"member": "Mo", "note": "Its own record lists a doubt.", "PBEsol": 2.41, "r²SCAN+rVV10": 1.4, "RPBE": 1.934}, {"member": "Ru", "note": "Its own record lists a doubt, and the adatom is only metastable on the surface.", "r²SCAN+rVV10": 1.92, "PBEsol": 2.651}, {"member": "Pd", "note": "Its own record lists a doubt.", "r²SCAN+rVV10": 0.781, "PBEsol": 1.408, "RPBE": 0.9}, {"member": "Ag", "note": "Its own record lists a doubt, and the adatom is only metastable on the surface. A rearranged structure has an adsorption energy of -5.65 eV in r²SCAN+rVV10.", "r²SCAN+rVV10": 0.422, "RPBE": 0.422}, {"member": "In", "note": "Its own record lists a doubt, and the adatom is only metastable on the surface. A rearranged structure has an adsorption energy of -5.65 eV in r²SCAN+rVV10.", "r²SCAN+rVV10": 0.726, "PBEsol": 0.687, "RPBE": 0.763}, {"member": "Sn", "note": "Its own record lists a doubt, and the adatom is only metastable on the surface. A rearranged structure has an adsorption energy of -6.05 eV in r²SCAN+rVV10.", "r²SCAN+rVV10": 1.3, "PBEsol": 1.208, "RPBE": 1.217}, {"member": "Ta", "r²SCAN+rVV10": 0.653, "PBEsol": 1.101, "RPBE": 1.128}, {"member": "W", "note": "Its own record lists a doubt.", "r²SCAN+rVV10": 1.704, "PBEsol": 2.376, "RPBE": 2.189}, {"member": "Au", "note": "Its own record lists a doubt, and the adatom is only metastable on the surface. A rearranged structure has an adsorption energy of -5.35 eV in r²SCAN+rVV10.", "r²SCAN+rVV10": 0.107}, {"member": "Pb", "note": "Its own record lists a doubt, and the adatom is only metastable on the surface. A rearranged structure has an adsorption energy of -6.44 eV in r²SCAN+rVV10.", "r²SCAN+rVV10": 0.841, "PBEsol": 0.744, "RPBE": 0.749}], "agreement": {"margin": 0.02, "all methods": {"on_each_member's_sign": {"agree": 18, "disagree": 0}, "on_each_pair's_order": {"agree": 121, "disagree": 15, "too_close_to_tell": 5}}, "PBEsol against r²SCAN+rVV10": {"on_each_member's_sign": {"agree": 14, "disagree": 0}, "on_each_pair's_order": {"agree": 80, "disagree": 10, "too_close_to_tell": 1}, "mean_difference": 0.323, "mean_absolute_difference_as_percent_of_the_mean_size": 41.4, "mean_absolute_difference_in_changes_between_members_as_percent_of_their_mean_size": 62.9}, "RPBE against r²SCAN+rVV10": {"on_each_member's_sign": {"agree": 14, "disagree": 0}, "on_each_pair's_order": {"agree": 78, "disagree": 8, "too_close_to_tell": 5}, "mean_difference": 0.192, "mean_absolute_difference_as_percent_of_the_mean_size": 29.4, "mean_absolute_difference_in_changes_between_members_as_percent_of_their_mean_size": 44.0}}}, {"quantity": "barrier for exchange with a surface atom, in eV", "methods_and_checks": [{"for": ["none"], "about": "Plane-wave PAW in the DFT code. Sites and paths were searched on a learned potential that was corrected to each member's first method, and were converged in every semilocal one, while any hybrid's values are single points. In an exchange the adatom takes a surface atom's place, and that atom becomes the adatom. On flat faces, mostly of metals, r²SCAN+rVV10's barriers have a median error of 26% against 87 measurements, which misses our mark of 20%."}, {"for": ["Mg", "Si", "Ti", "Cr", "Mn", "Ga", "Ge", "Zr", "Mo", "Ru", "Pd", "Ag", "In", "Ta", "W", "Au"], "about": "Plane-wave PAW in the DFT code. Sites and paths were searched on a learned potential that was corrected to each member's first method, and were converged in every semilocal one, while any hybrid's values are single points. In an exchange the adatom takes a surface atom's place, and that atom becomes the adatom. On flat faces, mostly of metals, r²SCAN+rVV10's barriers have a median error of 26% against 87 measurements, which misses our mark of 20%. No strained, capped, alloyed or partly covered metal was among them."}], "members": [{"member": "none", "note": "Its own record lists a doubt.", "r²SCAN+rVV10": 0.634, "PBEsol": 0.15, "RPBE": 0.136}, {"member": "Mg", "note": "Its own record lists a doubt, and the adatom is only metastable on the surface. A rearranged structure has an adsorption energy of -5.73 eV in r²SCAN+rVV10.", "r²SCAN+rVV10": 0.555, "PBEsol": 0.431, "RPBE": 0.365}, {"member": "Si", "note": "Its own record lists a doubt, and the adatom is only metastable on the surface.", "r²SCAN+rVV10": 0.17, "PBEsol": 0.171, "RPBE": 0.099}, {"member": "Ti", "PBEsol": 0.717}, {"member": "Cr", "note": "Its own record lists a doubt, and the adatom is only metastable on the surface. A rearranged structure has an adsorption energy of -6.00 eV in PBEsol.", "PBEsol": 0.545, "RPBE": 0.631}, {"member": "Mn", "note": "Its own record lists a doubt, and the adatom is only metastable on the surface. A rearranged structure has an adsorption energy of -6.63 eV in PBEsol.", "PBEsol": 0.278, "r²SCAN+rVV10": 0.393, "RPBE": 0.369}, {"member": "Ga", "note": "Its own record lists a doubt, and the adatom is only metastable on the surface. A rearranged structure has an adsorption energy of -3.02 eV in r²SCAN+rVV10.", "r²SCAN+rVV10": 0.071, "PBEsol": 0.034}, {"member": "Ge", "note": "Its own record lists a doubt, and the adatom is only metastable on the surface. A rearranged structure has an adsorption energy of -5.82 eV in r²SCAN+rVV10.", "r²SCAN+rVV10": 0.054}, {"member": "Zr", "note": "Its own record lists a doubt, and the adatom is only metastable on the surface.", "r²SCAN+rVV10": 0.21, "RPBE": 0.455}, {"member": "Mo", "note": "Its own record lists a doubt.", "PBEsol": 0.562, "r²SCAN+rVV10": 0.587, "RPBE": 0.618}, {"member": "Ru", "note": "Its own record lists a doubt, and the adatom is only metastable on the surface.", "r²SCAN+rVV10": 0.678, "PBEsol": 0.181, "RPBE": 0.054}, {"member": "Pd", "note": "Its own record lists a doubt.", "r²SCAN+rVV10": 0.044, "PBEsol": 0.028, "RPBE": 0.061}, {"member": "Ag", "note": "Its own record lists a doubt, and the adatom is only metastable on the surface. A rearranged structure has an adsorption energy of -5.65 eV in r²SCAN+rVV10.", "r²SCAN+rVV10": 0.752}, {"member": "In", "note": "Its own record lists a doubt, and the adatom is only metastable on the surface. A rearranged structure has an adsorption energy of -5.65 eV in r²SCAN+rVV10.", "r²SCAN+rVV10": 0.732, "RPBE": 0.764}, {"member": "Ta", "r²SCAN+rVV10": 1.087, "PBEsol": 1.193, "RPBE": 1.128}, {"member": "W", "note": "Its own record lists a doubt.", "r²SCAN+rVV10": 0.866, "RPBE": 0.845}, {"member": "Au", "note": "Its own record lists a doubt, and the adatom is only metastable on the surface. A rearranged structure has an adsorption energy of -5.35 eV in r²SCAN+rVV10.", "r²SCAN+rVV10": 0.073, "PBEsol": 0.076, "RPBE": 0.185}], "agreement": {"margin": 0.02, "all methods": {"on_each_member's_sign": {"agree": 14, "disagree": 0}, "on_each_pair's_order": {"agree": 63, "disagree": 16, "too_close_to_tell": 5}}, "RPBE against r²SCAN+rVV10": {"on_each_member's_sign": {"agree": 12, "disagree": 0}, "on_each_pair's_order": {"agree": 49, "disagree": 15, "too_close_to_tell": 2}, "mean_difference": -0.0792, "mean_absolute_difference_as_percent_of_the_mean_size": 31.6, "mean_absolute_difference_in_changes_between_members_as_percent_of_their_mean_size": 67.8}, "PBEsol against r²SCAN+rVV10": {"on_each_member's_sign": {"agree": 10, "disagree": 0}, "on_each_pair's_order": {"agree": 35, "disagree": 7, "too_close_to_tell": 3}, "mean_difference": -0.119, "mean_absolute_difference_as_percent_of_the_mean_size": 32.8, "mean_absolute_difference_in_changes_between_members_as_percent_of_their_mean_size": 54.7}}}, {"quantity": "adsorption energy, in eV", "methods_and_checks": ["Plane-wave PAW in the DFT code. Sites and paths were searched on a learned potential that was corrected to each member's first method, and were converged in every semilocal one, while any hybrid's values are single points. An adsorption energy is from the clean slab and the free atom, and is negative where the atom binds. Against 26 measured adsorption energies of metal atoms, nearly all on metals, r²SCAN+rVV10's median error is 26% (0.53 eV; always guessing the measured median gives 15%), and it binds too strongly in 21. That misses our mark of 10%."], "members": [{"member": "none", "note": "Its own record lists a doubt.", "r²SCAN+rVV10": -2.589, "PBEsol": -3.653, "RPBE": -2.657}, {"member": "Mg", "note": "Its own record lists a doubt, and the adatom is only metastable on the surface. A rearranged structure has an adsorption energy of -5.73 eV in r²SCAN+rVV10.", "r²SCAN+rVV10": -2.912, "PBEsol": -4.001, "RPBE": -2.951}, {"member": "Si", "note": "Its own record lists a doubt, and the adatom is only metastable on the surface.", "r²SCAN+rVV10": -3.663, "PBEsol": -5.028, "RPBE": -3.966}, {"member": "Ti", "r²SCAN+rVV10": -2.552, "PBEsol": -3.846, "RPBE": -2.709}, {"member": "Cr", "note": "Its own record lists a doubt, and the adatom is only metastable on the surface. A rearranged structure has an adsorption energy of -6.00 eV in PBEsol.", "PBEsol": -5.596, "r²SCAN+rVV10": -3.427, "RPBE": -4.01}, {"member": "Mn", "note": "Its own record lists a doubt, and the adatom is only metastable on the surface. A rearranged structure has an adsorption energy of -6.63 eV in PBEsol.", "PBEsol": -5.899, "r²SCAN+rVV10": -3.655, "RPBE": -4.271}, {"member": "Co", "note": "Its own record lists a doubt, and the adatom is only metastable on the surface. A rearranged structure has an adsorption energy of -8.04 eV in PBEsol.", "PBEsol": -4.457, "RPBE": -3.332}, {"member": "Ni", "note": "Its own record lists a doubt, and the adatom is only metastable on the surface.", "PBEsol": -4.727}, {"member": "Cu", "note": "Its own record lists a doubt, and the adatom is only metastable on the surface. A rearranged structure has an adsorption energy of -5.71 eV in r²SCAN+rVV10.", "r²SCAN+rVV10": -3.451, "PBEsol": -4.732, "RPBE": -3.383}, {"member": "Zn", "note": "Its own record lists a doubt, and the adatom is only metastable on the surface. A rearranged structure has an adsorption energy of -5.62 eV in r²SCAN+rVV10.", "r²SCAN+rVV10": -2.842, "PBEsol": -4.16, "RPBE": -2.907}, {"member": "Ga", "note": "Its own record lists a doubt, and the adatom is only metastable on the surface. A rearranged structure has an adsorption energy of -3.02 eV in r²SCAN+rVV10.", "r²SCAN+rVV10": -2.654, "PBEsol": -3.941, "RPBE": -2.979}, {"member": "Ge", "note": "Its own record lists a doubt, and the adatom is only metastable on the surface. A rearranged structure has an adsorption energy of -5.82 eV in r²SCAN+rVV10.", "r²SCAN+rVV10": -2.866, "PBEsol": -4.108, "RPBE": -2.93}, {"member": "Zr", "note": "Its own record lists a doubt, and the adatom is only metastable on the surface.", "r²SCAN+rVV10": -2.274, "PBEsol": -3.521, "RPBE": -2.209}, {"member": "Mo", "note": "Its own record lists a doubt.", "PBEsol": -5.001, "r²SCAN+rVV10": -3.469, "RPBE": -3.806}, {"member": "Ru", "note": "Its own record lists a doubt, and the adatom is only metastable on the surface.", "r²SCAN+rVV10": -3.975, "PBEsol": -5.331}, {"member": "Pd", "note": "Its own record lists a doubt.", "r²SCAN+rVV10": -3.116, "PBEsol": -4.589, "RPBE": -3.244}, {"member": "Ag", "note": "Its own record lists a doubt, and the adatom is only metastable on the surface. A rearranged structure has an adsorption energy of -5.65 eV in r²SCAN+rVV10.", "r²SCAN+rVV10": -2.482, "PBEsol": -3.156, "RPBE": -2.388}, {"member": "In", "note": "Its own record lists a doubt, and the adatom is only metastable on the surface. A rearranged structure has an adsorption energy of -5.65 eV in r²SCAN+rVV10.", "r²SCAN+rVV10": -3.509, "PBEsol": -4.61, "RPBE": -3.496}, {"member": "Sn", "note": "Its own record lists a doubt, and the adatom is only metastable on the surface. A rearranged structure has an adsorption energy of -6.05 eV in r²SCAN+rVV10.", "r²SCAN+rVV10": -4.125, "PBEsol": -5.157, "RPBE": -4.042}, {"member": "Ta", "r²SCAN+rVV10": -2.728, "PBEsol": -4.046, "RPBE": -2.973}, {"member": "W", "note": "Its own record lists a doubt.", "r²SCAN+rVV10": -3.752, "PBEsol": -5.205, "RPBE": -4.051}, {"member": "Pt", "note": "Its own record lists a doubt, and the adatom is only metastable on the surface.", "r²SCAN+rVV10": -2.484, "PBEsol": -3.344, "RPBE": -2.632}, {"member": "Au", "note": "Its own record lists a doubt, and the adatom is only metastable on the surface. A rearranged structure has an adsorption energy of -5.35 eV in r²SCAN+rVV10.", "r²SCAN+rVV10": -2.507, "PBEsol": -3.157}, {"member": "Pb", "note": "Its own record lists a doubt, and the adatom is only metastable on the surface. A rearranged structure has an adsorption energy of -6.44 eV in r²SCAN+rVV10.", "r²SCAN+rVV10": -3.464, "PBEsol": -4.549, "RPBE": -3.375}, {"member": "Bi", "note": "Its own record lists a doubt, and the adatom is only metastable on the surface. A rearranged structure has an adsorption energy of -6.84 eV in r²SCAN+rVV10.", "r²SCAN+rVV10": -3.881, "PBEsol": -4.746}], "agreement": {"margin": 0.02, "all methods": {"on_each_member's_sign": {"agree": 24, "disagree": 0}, "on_each_pair's_order": {"agree": 229, "disagree": 36, "too_close_to_tell": 8}}, "r²SCAN+rVV10 against PBEsol": {"on_each_member's_sign": {"agree": 23, "disagree": 0}, "on_each_pair's_order": {"agree": 216, "disagree": 30, "too_close_to_tell": 7}, "mean_difference": 1.26, "mean_absolute_difference_as_percent_of_the_mean_size": 28.6, "mean_absolute_difference_in_changes_between_members_as_percent_of_their_mean_size": 44.4}, "RPBE against PBEsol": {"on_each_member's_sign": {"agree": 21, "disagree": 0}, "on_each_pair's_order": {"agree": 192, "disagree": 15, "too_close_to_tell": 3}, "mean_difference": 1.16, "mean_absolute_difference_as_percent_of_the_mean_size": 26.2, "mean_absolute_difference_in_changes_between_members_as_percent_of_their_mean_size": 28.2}}}]}